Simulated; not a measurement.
{"formula": "Rh4IrAl5", "space_group": "P4/mmm", "property": "electric field gradients and quadrupole couplings", "method": {"name": "r²SCAN", "program": "dft", "known_error": "In our tests on 74 crystals, 83 quadrupole couplings of various elements lay typically 10% from the measured ones, and within 25% four times in five, though small ones can be far off."}, "notes": ["Spin–orbit coupling is left out, which can move the gradients at and beside Ir. In our tests it moved some heavy elements' by next to nothing, and Bi's in Bi₂Se₃ by over half."], "caution": "Some of these results are doubtful; see the notes after them.", "values": {"sites": null}, "structure": {"cell": {"a": 2.98, "c": 14.914}, "sites": [["Rh", "2g", 0, 0, 0.2007], ["Rh", "2g", 0, 0, 0.4002], ["Ir", "1a", 0, 0, 0], ["Al", "1d", 0.5, 0.5, 0.5], ["Al", "2h", 0.5, 0.5, 0.1015], ["Al", "2h", 0.5, 0.5, 0.3007]], "relaxed_in": "r²SCAN", "starting_structure": "a calculated one from the Open Quantum Materials Database"}, "ground_state": {"method": "r²SCAN", "program": "dft", "energy_above_hull_meV_per_atom": 1, "magnetic_order": "none"}, "notes_on_the_results": {"notes": ["The gradients are for atoms at rest. Vzz is the tensor's principal value of largest size, in 10²¹ V/m², and η its asymmetry. C_Q is the size of eQVzz/h, for ¹⁹¹Ir, which has spin 3/2 and Q = +816 mb (Stone, IAEA, INDC(NDS)-0833, 2021). A site's number counts its element's sites in the structure's order. None is given as a value, since a gradient at Ir didn't settle.", "The gradient at Ir didn't settle, since its Vzz of about −0.44 changes by 0.22 on a coarser mesh of k-points.", "Vzz at other sites: Rh1 +0.47, Rh2 −0.05, Al1 −0.01, Al2 under 0.005 in size, Al3 −0.02. Vzz at Rh2 is unsure, since it changes much with the k-points.", "At another element's site that isn't called unsure, a coarser mesh of k-points may change the gradient by up to a quarter, or by 0.04 × 10²¹ V/m² where it is small."]}, "run_times": {"this_property": ["r²SCAN single point with electric field gradients (10 atoms, 2,888 k-points, 800 eV cutoff): 34 s on 16 vCPUs (AMD EPYC).", "r²SCAN single point with electric field gradients (10 atoms, 1,350 k-points, 800 eV cutoff): 64 s on 4 vCPUs (AMD EPYC).", "Together these used 13 vCPU-minutes."]}}